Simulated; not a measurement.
{"formula": "Ti3O3N2", "space_group": "Cmcm", "property": "point defect", "of": {"defect": "interstitial H"}, "method": {"name": "DD-RSH-CAM supercell at one k-point, with the atoms held where r²SCAN left them after a search in PBEsol, and corrected for its size", "program": "VASP 6.6.1, with our DFT code for the band gap and the permittivities, and pydefect 0.10.1 for the correction", "known_error": "Hydrogen's levels were 0.13 eV from measured ones on average in eight semiconductors."}, "notes": ["Charges from +1 to −1 were calculated, in a supercell of 80 atoms whose images lie 9.7 Å apart. There, at one mean-value k-point, away from Γ, VASP relaxed 13 defect structures with PBEsol, and then, with r²SCAN, the best at each charge that the defect held. A relaxation stops, often at its first step in the second functional, once it is predicted to gain under 4 meV more in the first or 8 meV in the second, and that gain is counted. One that runs out of steps may have up to 50 meV left. The size correction (after Kumagai and Oba) uses a static permittivity of 22 to 58 by axis.", "VASP then ran DD-RSH-CAM on four of the defect's structures and on the perfect cell, with the atoms held. Those are the states that were stable in r²SCAN or might become so, and the hybrid hasn't tested any other charge. The valence-band top is the perfect cell's highest level, moved by r²SCAN's step from its k-point to the true top, and the gap of 3.2 eV is DD-RSH-CAM's by our DFT code. DD-RSH-CAM's share of exact exchange falls from 100% at short range to 13% at long range, which is the inverse of the crystal's electronic permittivity, and is half way between at 0.3 Å. Where a band edge is made of d levels whose shell isn't full, DD-RSH-CAM's gap can be far too wide: by 1 to 3 eV in the monoxides from MnO to NiO (Liu et al., 2020, J. Phys.: Condens. Matter 32, 015502). In our tests it is 0.7 eV too wide in TiO₂, whose shell is empty, and in LiCoO₂, whose cobalt has no moment, it is 6.5 eV where HSE06 gives 4.2.", "Only its likeliest places were calculated, so a lower one may have been missed. Only the nearest neighbours are listed, so longer bonds may be left out.", "A shallow level's depth isn't the hybrid's own, since the model takes its mass and permittivity from the study in r²SCAN.", "The remaining notes are on the crystal's structure and ground state.", "The gap in r²SCAN is typically 20 to 30% too narrow, by our tests."], "caution": "Some of these results are doubtful; see the notes after them.", "structure": {"cell": {"a": 3.814, "b": 9.749, "c": 9.833}, "sites": [["Ti", "4c", 0, 0.1992, 0.25], ["Ti", "8f", 0, 0.1433, 0.5528], ["O", "4c", 0, 0.7511, 0.25], ["O", "8f", 0, 0.0449, 0.118], ["N", "8f", 0, 0.3071, 0.0772]], "relaxed_in": "r²SCAN", "starting_structure": "a calculated one from the Materials Project"}, "values": {"host_band_gap_eV": 3.24, "stable_charges": [1, 0], "transition_levels": [{"charges": "+1/0", "above_valence_band_eV": 3.23, "below_conduction_band_eV": 0.01, "kind": "shallow donor"}]}, "ground_state": {"method": "r²SCAN", "program": "our DFT code", "energy_above_hull_meV_per_atom": 14, "magnetic_order": "none"}, "notes_on_the_results": {"notes": ["As the Fermi level rises through the gap, the defect's charge goes from +1 to 0. (+1/0) is shallow: no deeper state of its electron was found, and a hydrogen-like model with a calculated band mass of 1 free-electron masses binds it by roughly 0.011 eV. No negative state was found to be stable in the gap (though the crossing (+1/−1) lies only 0.06 eV inside the conduction band).", "Counting from the valence-band top, the study from r²SCAN's energies, in HSE06's gap of 2.7 eV, has (+1/0) shallow, about 0.011 eV from the conduction-band bottom by a hydrogen-like model.", "At a charge of +1, it has 1 N at 1.04 Å.", "These further numbers aren't settled. Another state at a charge of 0 isn't counted, since some of the charge is in a band. If it is counted, then by DD-RSH-CAM's own states, at +1, 0 and −1, (+1/0) lies 0.16 eV below the conduction-band bottom. The energy of so spread an electron depends on the cell. At its one k-point, the perfect crystal's lowest empty level lies 0.23 eV above the conduction-band bottom, and the electron gains up to 0.24 eV by exchange with itself.", "Another form of this crystal is 4 meV per atom lower, so this one may be unstable to a distortion that this supercell can't hold."]}, "run_times": {"this_property": ["Our DFT code, r²SCAN DFPT permittivity and Born charges with their ground state (16 atoms, 80 k-points, further k-points of its own for the field's response): 17 s on 16 vCPUs (AMD EPYC).", "Our DFT code, RPA@r²SCAN dielectric matrix at one q-point with its ground state (16 atoms, 3 k-points, 762 empty bands, 150 eV screening cutoff): 11 s on 16 vCPUs (AMD EPYC).", "Our DFT code, DD-RSH-CAM single point (16 atoms, 81 k-points): 69 s on 16 vCPUs (AMD EPYC).", "Our DFT code, DD-RSH-CAM's screened stand-in single point with band energies (16 atoms, 81 k-points, bands at 3 k-points): 94 s on 16 vCPUs (AMD EPYC).", "Our DFT code, r²SCAN single point (16 atoms, 48 k-points): 15 s on 4 vCPUs (Intel Xeon).", "Our DFT code, HSE06 single point with band energies (16 atoms, 81 k-points, bands at 3 k-points): 98 s on 16 vCPUs (AMD EPYC).", "Our DFT code, r²SCAN single point with band energies (16 atoms, 108 k-points, bands at 4 k-points): 11 s on 4 vCPUs (AMD EPYC).", "Our DFT code, r²SCAN DFPT Γ-point phonons, permittivity and Born charges with their ground state (16 atoms, 80 k-points, further k-points of its own for the field's response): 36 s on 16 vCPUs (AMD EPYC).", "pydefect, finite-size charge corrections, 17 runs: 2 to 4 s each on 4 vCPUs, summing to 43 s.", "Its runs, timed or not, include those on the perfect crystal, and the semilocal search for the defect's structures."]}}